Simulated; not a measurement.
{"formula": "Na2CeSnSe4", "space_group": "P2/m", "property": "magnetic ground state among collinear orders", "method": {"name": "r²SCAN+rVV10", "program": "dft", "known_error": "On compounds of Ce, Yb and the actinides in our tests, it told rightly whether a magnet has a net moment or is an antiferromagnet in 29 of 41, and gave moments to 30 of 43 that have no magnetic order. Its competing phases and elements may have used any of our builds. Put on one zero, their energies agreed within 0.13 meV per atom in nine of ten, but about one magnetic run in fifty ended in another state."}, "notes": ["The moments are spins alone, and a site's is that within a sphere whose radius is about 0.4 of its atom's shortest bond.", "The values with spin–orbit coupling rest on a further run, with no atom moved and the spins started along c. All the others leave it out. A small change in Ce's spin doesn't show that the coupling matters little.", "The polarisation is averaged over about 0.1 eV.", "r²SCAN leaves the 4f electron of trivalent Ce at the Fermi level, which can make an insulator a metal. A partly filled 4f shell has several states in r²SCAN, and a calculation can end in one that is up to 0.1 eV per atom above the lowest.", "r²SCAN+rVV10 can give a metal moments that are too large, or that the real one lacks, and can choose the wrong order.", "The moment on Ce is the spin alone, without the orbital moment, which opposes the spin and is usually larger."], "caution": "Some of these results are doubtful; see the notes after them.", "structure": {"cell": {"a": 7.273, "b": 4.171, "c": 7.288, "beta": 109.19}, "sites": [["Na", "1a", 0, 0, 0], ["Na", "1f", 0, 0.5, 0.5], ["Ce", "1e", 0.5, 0.5, 0], ["Sn", "1g", 0.5, 0, 0.5], ["Se", "2m", 0.2625, 0, 0.7498], ["Se", "2n", 0.2639, 0.5, 0.2569]], "relaxed_in": "r²SCAN+rVV10", "starting_structure": "a calculated one from the Alexandria database"}, "values": {"magnetic_order": "ferromagnetic", "kind_of_order_is_decided_in_this_method": false, "net_moment_μB_per_formula_unit": 0.76, "magnetisation_T": 0.043, "site_moments_μB": {"Ce": 0.79}, "spin_polarisation_at_fermi_level_percent": 61, "with_spin_orbit": {"sizes_of_spin_moments_μB": {"Ce": 0.78}, "net_spin_moment_μB_per_formula_unit": 0.78}, "without_it_on_the_same_k_points": {"sizes_of_spin_moments_μB": {"Ce": 0.8}, "net_spin_moment_μB_per_formula_unit": 0.8}, "list_of_orders": [{"order": "spins opposed in none of the Ce–Ce pairs at 4.17 Å, none at 7.27 Å and all at 7.29 Å", "energy_meV_per_magnetic_atom": -1.5}, {"order": "spins opposed in none of the Ce–Ce pairs at 4.17 Å, all at 7.27 Å and none at 7.29 Å", "energy_meV_per_magnetic_atom": -0.3}, {"order": "parallel spins", "energy_meV_per_magnetic_atom": 0}, {"order": "spins opposed in none of the Ce–Ce pairs at 4.17 Å, all at 7.27 Å and all at 7.29 Å", "energy_meV_per_magnetic_atom": 0.0}, {"order": "spins opposed in all of the Ce–Ce pairs at 4.17 Å, all at 7.27 Å and none at 7.29 Å", "energy_meV_per_magnetic_atom": 2.1}]}, "ground_state": {"method": "r²SCAN+rVV10", "program": "dft", "energy_above_hull_meV_per_atom": 30}, "notes_on_the_results": {"notes": ["By their coarse meshes of k-points, the list's energies can be several meV off.", "The magnetic order is undecided, since the lowest states are too close to rank with confidence. One of them has opposed spins and no net moment, and the values are for another.", "No state is clearly lower than this one, of those found from nine collinear starts. The list's distances and energies, per Ce, are from rougher runs with fewer k-points, on the structure relaxed from parallel spins. With the full k-points, and relaxed only where that promised a gain, the best other state lies 0.1 meV per Ce lower. That is so slight that parallel spins are shown by convention. The list leaves out further states, from +2.2 up."]}}